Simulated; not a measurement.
{"formula": "Yb2ZnS4", "space_group": "Pnma", "property": "electric field gradients and quadrupole couplings", "method": {"name": "r²SCAN", "program": "dft", "known_error": "In our tests on 74 crystals, none a known magnet or with a U, 83 quadrupole couplings lay typically 10% from the measured ones, but small ones can be far off, and in four salts with nearly degenerate d orbitals Fe's Mössbauer splittings were mostly 1.6 to 3 times too large."}, "notes": ["The gradients are for atoms at rest. Vzz is the tensor's principal value of largest size. A coupling is the size of eQVzz/h, for the isotope's tabulated quadrupole moment Q (Stone, IAEA, INDC(NDS)-0833, 2021). A site's number counts its element's sites in the structure's order.", "Spin–orbit coupling is left out, which can move the gradients at and beside Yb. In our tests it moved some heavy elements' by next to nothing, and Bi's in Bi₂Se₃ by over half.", "The gradients are those of the magnetic state, whose order, uneven filling of the orbitals or slight distortion can give a site a gradient or an asymmetry that the structure's symmetry forbids. Where it makes a site's atoms differ, the largest is given. An NQR line leaves out the hyperfine field of that order, which would split it.", "The remaining notes are on the crystal's structure and ground state.", "r²SCAN binds trivalent Yb too weakly, by about 0.6 eV for each Yb atom beyond its usual error, and divalent YbCl₂ by 0.4, in our tests against measurement. It also puts Yb's filled 4f levels too high, which narrows the gap of a compound of divalent Yb or closes it.", "r²SCAN can give a metal moments that are too large, or that the real one lacks, and can choose the wrong order."], "caution": "Some of these results are doubtful; see the notes after them.", "values": {"sites": {"Yb1": {"Vzz_1e21_V_per_m2": null}, "Yb2": {"Vzz_1e21_V_per_m2": null}, "Zn": {"Vzz_1e21_V_per_m2": -1.46, "asymmetry": 0.92, "Vzz_axis": "towards a neighbouring S", "isotope": "67Zn", "quadrupole_coupling_size_MHz": 4.32, "highest_NQR_line_MHz": 1.16}, "S1": {"Vzz_1e21_V_per_m2": 4.47, "asymmetry": 0.2, "isotope": "33S", "quadrupole_coupling_size_MHz": 7.5, "highest_NQR_line_MHz": 3.78}, "S2": {"Vzz_1e21_V_per_m2": 5.57, "asymmetry": 0.04, "isotope": "33S", "quadrupole_coupling_size_MHz": 9.34, "highest_NQR_line_MHz": 4.67}, "S3": {"Vzz_1e21_V_per_m2": 3.41, "asymmetry": 0.75, "isotope": "33S", "quadrupole_coupling_size_MHz": 5.72, "highest_NQR_line_MHz": 3.12}}}, "structure": {"cell": {"a": 13.395, "b": 7.806, "c": 6.219}, "sites": [["Yb", "4a", 0, 0, 0], ["Yb", "4c", 0.2341, 0.25, 0.4947], ["Zn", "4c", 0.4064, 0.25, 0.91], ["S", "4c", 0.0685, 0.25, 0.7399], ["S", "4c", 0.4095, 0.25, 0.2756], ["S", "8d", 0.168, 0.5133, 0.2422]], "relaxed_in": "r²SCAN", "starting_structure": "a calculated one from the Materials Project"}, "ground_state": {"method": "r²SCAN", "program": "dft", "energy_above_hull_meV_per_atom": 63, "magnetic_order": "antiferromagnetic", "kind_of_order_is_decided_in_this_method": false}, "notes_on_the_results": {"notes": ["In 10²¹ V/m², Vzz comes out as +8.5 (asymmetry 0.50) at Yb1 and −5.31 (asymmetry 0.54) at Yb2. That isn't given as a value, since the f shell may be partly filled, and this calculation can't be relied on for which of its orbitals are filled.", "At S1, S2 and S3, a coarser mesh of k-points may change the gradient by up to a quarter, or by 0.04 × 10²¹ V/m² where it is small.", "Where the asymmetry is near 1, Vzz's sign and axis say little.", "The remaining notes are on the crystal's structure and ground state.", "Learned potentials relaxed some other structures of this formula and put them higher, and DFT didn't calculate them, so one may still be lower.", "The magnetic order is undecided, since the lowest states are too close to rank with confidence.", "With an open 4f shell on Yb, the crystal may really have a gap: in our tests r²SCAN left none in NaYbS₂, to which HSE06 gave 2.2 eV.", "Spin–orbit coupling takes the ground state's density of states at the Fermi level from 0.30 to 0.40 per eV per atom."]}, "run_times": {"this_property": ["r²SCAN single point with electric field gradients, with its SCF unconverged, 3 runs (28 atoms, spin-polarised): from 6.7 min (80 k-points) to 19 min (168 k-points) on 16 vCPUs, summing to 38 min.", "r²SCAN single point with electric field gradients, 2 runs (28 atoms, spin-polarised): 9.3 min (80 k-points) and 38 min (168 k-points) on 32 vCPUs.", "Together these used 35 vCPU-hours."]}}